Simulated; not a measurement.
{"formula": "LaPd5", "space_group": "P6/mmm", "property": "surface energy and work function", "of": {"face": "(1 0 -1 0)", "terminations": ["half a plane of LaPd, with Pd at 1.54 Å beneath it as cut", "half a plane of LaPd, with Pd at 1.54 Å beneath it as cut"]}, "method": {"name": "r²SCAN on a slab", "program": "dft", "known_error": "In our r²SCAN tests, work functions were 0.2 eV too low on average and up to 0.7 (37 faces of 16 crystals), and five elements' mean surface energies within 21% of measurement; compounds' are untested."}, "notes": ["The surface stress is rough: in our test on one face of a metal, it went from 0.8 to 1.9 N/m with the mesh and the thickness.", "The cut leaves half of one plane on each side, and a face that ends in a whole plane can have very different values.", "The cut breaks 37.7 La–Pd (3.09 to 3.48 Å) and 20.9 Pd–Pd (2.67 to 3.09 Å) bonds per nm², for the two new faces together.", "The slab's two sides end in the same planes, but their atoms may lie differently, so its energy and stress are their means, and any pair of numbers has one for each.", "The slab is bare and stoichiometric. A learned potential (PET-OMat) chose its cut and starting positions, from which r²SCAN relaxed it, with its middle held. A reconstruction may have been missed, and no other thickness was tried."], "structure": {"cell": {"a": 5.346, "c": 4.465}, "sites": [["La", "1a", 0, 0, 0], ["Pd", "2c", "1/3", "2/3", 0], ["Pd", "3g", 0.5, 0, 0.5]], "relaxed_in": "r²SCAN", "starting_structure": "a measured one from the Crystallography Open Database", "slab": {"atoms": 36, "thickness_A": 13.9, "surface_cell": {"a": 4.47, "b": 10.69, "gamma": 90.0}}}, "values": {"mean_surface_energy_J_per_m2": 1.55, "work_function_eV": [3.36, 3.34], "mean_tensile_surface_stress_averaged_over_directions_N_per_m": 0.7, "outer_atoms_move_out_from_slab_middle_A": [{"La": -0.44, "Pd": 0.03}, {"La": -0.44, "Pd": 0.04}]}, "ground_state": {"method": "r²SCAN", "program": "dft", "energy_above_hull_meV_per_atom": 0, "magnetic_order": "none"}, "notes_on_the_results": {"notes": ["Another cut of this face gives 1.46 J/m², as the mean of its two sides."]}, "run_times": {"this_property": ["The learned potential PET-OMat, first guess at the structure, which DFT may not use (6 atoms): 16 s on 4 vCPUs (AMD EPYC).", "The learned potential PET-OMat, screening and relaxations of candidate slabs, 4 runs (at most 112 atoms): from 39 s (1 face) to 3.7 min (12 faces) on 16 vCPUs (Intel Xeon), summing to 6.3 min.", "r²SCAN relaxation in a fixed cell, 6 runs (cell with vacuum): from 15 s (24 atoms, 49 k-points, 3 steps) to 3.6 min (60 atoms, 21 k-points, 5 steps) on 16 vCPUs (AMD EPYC), summing to 9.5 min.", "r²SCAN single point, 8 runs: from 23 s (24 atoms, 121 k-points, cell with vacuum) to 3.5 min (60 atoms, 55 k-points, cell with vacuum) on 16 vCPUs (AMD EPYC), summing to 12 min.", "r²SCAN single point, 3 runs (6 atoms): from 17 s (1,815 k-points) to 73 s (2,541 k-points) on 4 vCPUs (AMD EPYC), summing to 2.5 min.", "Together these used 7.6 vCPU-hours.", "These runs were for 6 cuts of its faces together."]}}